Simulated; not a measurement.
{"formula": "Y3Cu8Zn3", "space_group": "Immm", "property": "plasma frequency and Fermi velocity", "method": {"name": "r²SCAN", "program": "The DFT code and BoltzTraP2 26.3.1", "known_error": "In our tests on 28 metals, its plasma frequencies missed the measured ones by 13% in the median and were mostly too high, most of all in the magnets Fe and FeSn, at 1.7 and 2.6 times the measured."}, "notes": ["BoltzTraP2 interpolated the bands from 8458 irreducible k-points. The sums over the Fermi surface are at 300 K, without spin–orbit coupling. The plasma frequency is Drude's, unscreened. All electrons are taken to have one mean free path λ, which isn't calculated. Correlations that make electrons heavier are left out."], "structure": {"cell": {"a": 4.207, "b": 8.688, "c": 12.23}, "sites": [["Y", "2a", 0, 0, 0], ["Y", "4i", 0, 0, 0.2988], ["Cu", "8l", 0, 0.2818, 0.1266], ["Cu", "8l", 0, 0.3556, 0.3277], ["Zn", "2d", 0.5, 0, 0.5], ["Zn", "4h", 0, 0.2101, 0.5]], "relaxed_in": "r²SCAN", "starting_structure": "a calculated one from the Alexandria database"}, "values": {"plasma_frequency_eV": 4.18, "rms_fermi_velocity_1e5_m_per_s": 4.68, "resistivity_times_mean_free_path_1e-16_ohm_m2": 14.4, "lowest_plasma_frequency_eV": 3.75, "highest_plasma_frequency_eV": 4.79, "resistivity_times_mean_free_path_along_best_axis_1e-16_ohm_m2": 11.4, "resistivity_times_mean_free_path_along_worst_axis_1e-16_ohm_m2": 17.8}, "ground_state": {"method": "r²SCAN", "program": "dft", "energy_above_hull_meV_per_atom": 34, "magnetic_order": "none"}, "notes_on_the_results": {"notes": ["The plasma frequency is 4.79 eV along a, 3.94 along b and 3.75 along c, with a root mean square of 4.18. On their own k-mesh, these sums have 0.49 states per eV and atom at the Fermi level.", "The resistivity times λ is 11.4 × 10⁻¹⁶ Ω m² along a, 15.6 along b and 17.8 along c, with a harmonic mean of 14.4."]}, "run_times": {"this_property": ["r²SCAN single point with band energies, 26 runs (14 atoms, 288 k-points): from 14 s (bands at 64 k-points) to 71 s (bands at 769 k-points) on 16 vCPUs (AMD EPYC), summing to 20 min.", "BoltzTraP2, band interpolation and Boltzmann transport, 4 runs (14 atoms, 8 bands): from 3 s (64 irreducible k-points) to 9 s (1,106 irreducible k-points) on 4 vCPUs (AMD EPYC), summing to 22 s.", "BoltzTraP2, band interpolation and Boltzmann transport, 2 runs (14 atoms, 8 bands): 61 s (3,194 irreducible k-points) and 3.7 min (8,458 irreducible k-points) on 32 vCPUs.", "Together these used 7.7 vCPU-hours."]}}